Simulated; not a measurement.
{"formula": "C18H28Cl4N4O10S2Zn", "space_group": "P-1", "property": "surface energy and band edges", "of": {"face": "(1 -1 0)", "termination": "H (out of CHS), with H (out of CH) at 0.36 Å, H at 0.73 Å, C (out of CH) at 0.94 Å, CH (out of COH) at 1.42 Å, half a plane of H at 1.71 Å, N at 1.84 Å, H (out of CH) at 1.93 Å, Cl at 2.92 Å, C (out of CH) at 3.07 Å, half a plane of H at 3.31 Å, O (out of COH) at 3.57 Å, H at 3.73 Å, Cl at 3.84 Å, O at 3.93 Å, H (out of CH) at 4.06 Å, H at 4.43 Å, CH2 at 4.58 Å, C (out of CH) at 4.67 Å, CH at 4.78 Å, H at 4.90 Å, CS (out of CHS) at 5.02 Å and C2O2 at 5.50 Å beneath it as cut"}, "method": {"name": "r²SCAN+rVV10 on a slab, with HSE06 for the band edges that are marked so", "program": "dft", "known_error": "In our tests on ten faces, ionisation energies were on average 0.4 eV off in HSE06 and 0.8 in r²SCAN, and up to 1.1 and 1.7 too low (MgO), and seven faces' affinities 0.3 and 0.4 eV off on average, and up to 0.9 and 1.2; the surface energy is untested."}, "notes": ["Layers, chains or molecules can stay where the learned potential left them, with forces under the limit, so the outer atoms' moves are unsure.", "The cut isn't flat, but goes round some atoms.", "The cut breaks no bond between nearest neighbours.", "The slab is bare and stoichiometric. A learned potential (PET-OMat) chose its cut and starting positions, from which r²SCAN+rVV10 relaxed it, with its middle held. A reconstruction may have been missed.", "The remaining notes are on the crystal's structure and ground state.", "The gap in r²SCAN+rVV10 is typically 20 to 30% too narrow, by our tests."], "structure": {"cell": {"a": 7.912, "b": 9.174, "c": 9.801, "alpha": 88.05, "beta": 96.67, "gamma": 108.41}, "sites": [["N", "2i", 0.3102, 0.2811, 0.7056], ["N", "2i", 0.3164, 0.7156, 1.0015], ["H", "2i", 0.1065, 0.7215, 0.1026], ["H", "2i", 0.1219, 0.3961, 0.7188], ["H", "2i", 0.2136, 0.4138, 0.5589], ["H", "2i", 0.1813, 0.517, 0.103], ["H", "2i", 0.3461, 0.5165, 0.7039], ["H", "2i", 0.303, 0.0822, 0.8083], ["H", "2i", 0.2474, 0.4847, 0.943], ["H", "2i", 0.4096, 0.5398, 0.089], ["H", "2i", 0.4353, 0.2835, 0.529], ["H", "2i", 0.4445, 0.2619, 0.0809], ["H", "2i", 0.4949, 0.9073, 0.9177], ["H", "2i", 0.4207, 0.6191, 0.3279], ["H", "2i", 0.499, 0.1759, 0.6687], ["H", "2i", 0.3768, 0.7571, 0.7988], ["Zn", "1a", 0, 0, 0], ["C", "2i", 0.0513, 0.1168, 0.3992], ["C", "2i", 0.0874, 0.8894, 0.5219], ["C", "2i", 0.1404, 0.0073, 0.4255], ["C", "2i", 0.2063, 0.787, 0.0363], ["C", "2i", 0.2426, 0.4094, 0.6704], ["C", "2i", 0.2368, 0.171, 0.7919], ["C", "2i", 0.2872, 0.5553, 0.036], ["C", "2i", 0.4657, 0.2799, 0.6403], ["C", "2i", 0.4432, 0.7836, 0.9033], ["O", "2i", -0.0121, 0.3344, 0.235], ["O", "2i", 0.1039, 0.1646, 0.8518], ["O", "2i", 0.1385, 0.1702, 0.1485], ["O", "2i", 0.2144, 0.9203, 0.9991], ["O", "2i", 0.2967, 0.3578, 0.3249], ["S", "2i", 0.1232, 0.2593, 0.2655], ["Cl", "2i", 0.1939, 0.7515, 0.5321], ["Cl", "2i", 0.3239, 0.0174, 0.3433]], "relaxed_in": "r²SCAN+rVV10", "starting_structure": "a measured one from the Crystallography Open Database", "slab": {"atoms": 201, "thickness_A": 20.5, "surface_cell": {"a": 9.8, "b": 10.05, "gamma": 86.5}}}, "values": {"surface_energy_J_per_m2": 0.15, "ionisation_energy_eV": 5.27, "electron_affinity_eV": 1.64, "ionisation_energy_hse06_eV": 5.73, "electron_affinity_hse06_eV": 1.31, "gap_at_face_eV": 3.63, "tensile_surface_stress_averaged_over_directions_N_per_m": 0.1, "outer_atoms_move_out_from_slab_middle_A": {"H": -0.08}}, "ground_state": {"method": "r²SCAN+rVV10", "program": "dft", "energy_above_hull_meV_per_atom": 275, "magnetic_order": "none"}, "notes_on_the_results": {"notes": ["The remaining notes are on the crystal's structure and ground state.", "Its volume ends 6% smaller than in the measured structure from which it began. The calculation leaves out thermal and zero-point expansion."]}, "run_times": {"this_property": ["The learned potential PET-OMat, first guess at the structure, which DFT may not use (67 atoms): 27 s on 4 vCPUs (AMD EPYC).", "The learned potential PET-OMat, screening and relaxations of candidate slabs, 6 runs: from 11 s (at most 128 atoms) to 28 min (at most 200 atoms, 10 faces) on 16 vCPUs (AMD EPYC), summing to 47 min.", "r²SCAN+rVV10 relaxation in a fixed cell, 6 runs (cell with vacuum): from 72 s (201 atoms, 6 k-points, 9 steps) to 4.3 min (134 atoms, 4 k-points, 21 steps) on 16 vCPUs, summing to 15 min.", "r²SCAN+rVV10 single point, 12 runs: from 12 s (67 atoms, 3×3×3 k-mesh) to 87 s (201 atoms, 9 k-points, cell with vacuum) on 16 vCPUs, summing to 7.8 min.", "r²SCAN+rVV10 single point with band energies, 5 runs: from 7 s (67 atoms, 12 k-points, bands at 1 k-point) to 2.2 min (201 atoms, 9 k-points, bands at 14 k-points, cell with vacuum) on 16 vCPUs, summing to 4.9 min.", "HSE06 single point with band energies (67 atoms, 12 k-points, bands at 2 k-points): 57 s on 32 vCPUs (Intel Xeon).", "HSE06 single point, 3 runs (134 atoms, 4 k-points, cell with vacuum): 81 s to 4.9 min each on 16 vCPUs, summing to 7.8 min.", "Together these used 23 vCPU-hours.", "These runs were for 3 cuts of its faces together."]}}